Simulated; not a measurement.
{"material": "amorphous SiO₂/largely crystalline HfO₂ with an oxide layer of Tl", "family": "dipole layers between amorphous silica and largely crystalline hafnia", "design": {"dopant": "Tl", "codopant": null, "share": 50}, "added_cations_1e14_per_cm2": {"Tl": 7.26}, "method": "Learned potentials made this structure. NEP89 quenched the two films, and PET-MAD relaxed them, and then, with every mass set to 25 u, melted the middle of the stack at 5000 K, held it at 3200 K for 4.5 ps, cooled it to 1400 K in 9 ps and then to 100 K, and relaxed it. r²SCAN at 500 eV (PAW, Γ point, dipole correction) then relaxed it for up to 12 steps, towards 0.12 eV/Å. Atoms tagged 0 stayed where the potentials put them, and those tagged 2 moved as one body. The undoped stacks' and crystalline oxides' values were calculated beforehand in the DFT code, with the same PAW files. A threshold shift is the vacuum step of a blank, which is the same stack with a layer of HfO₂, less this stack's.", "check_against_measurements": "This method missed its check: for six elements, differences between mean shifts were 0.32 V off, where 0.25 was allowed and predicting no change gives 0.44. That supports a large change's direction, and not its size. The other quantities are unchecked. No measured shift was compared for Tl.", "limits": "There is no silicon channel, gate metal or fixed charge, and the layer was put at the interface by hand. The potentials have no explicit long-range electrostatics. PET-MAD's energies favour large dipoles more than r²SCAN's do, so it probably exaggerates differences between layers. The slab's free faces can set its gap. The melt's height is fixed by an assumed volume for each oxide, which the added thickness mostly repeats.", "note": "This is one small glass. Its step scatters from glass to glass by 0.6 to 1.2 V, depending on the layer, so only the mean of many is a prediction. A state's shares are as the DFT code divides it among the atoms, and another division would give other shares.", "zero_of_the_shifts": "The blank only adds HfO₂ to HfO₂, which should shift nothing, yet its vacuum step lies 0.26 ± 0.05 V from that of the stack with no layer, for an unknown cause. So the zero of these shifts is unsure by about that much, and those from the blank were mostly more negative than the measured ones.", "threshold_shift_of_all_cells_V": {"mean": -1.111, "standard_error": 0.082, "cells": 122, "mean_from_the_stack_with_no_layer": -0.859}, "r2SCAN": {"vacuum_step_hafnia_less_silica_eV": -0.407, "slab_gap_eV": 2.99, "highest_filled_state_shares": {"O": 0.57, "Si": 0.0, "Hf": 0.03, "Tl": 0.39}, "lowest_empty_state_shares": {"O": 0.29, "Si": 0.01, "Hf": 0.03, "Tl": 0.67}, "threshold_shift_V": -1.201, "largest_force_left_eV_per_angstrom": 0.096, "dopants": {"Tl": {"effective_coordination_number": 2.95, "oxygen_bond_angstrom": 2.592, "share_of_its_oxygens_on_Si": 0.44, "share_of_its_oxygens_on_Hf": 0.56}}, "Si_O_Si_bridges": 46, "oxygens_on_one_Si": 4, "O_O_bonds": 0}, "structure_from_the_learned_potentials": {"cell_angstrom": [10.5, 10.5, 29.0], "elements": "O O O Si O Si O Si O O O Si Si O Si O Si O O Si O O O Si Si O O O Si Si O Si O Si O Si O Si O Si O O Si O Si O O O O Si O O O O O O O O O O Si O Si O Si O O O O O Si O Hf Hf O Hf O O O O O O Hf O Hf Hf O Hf O Hf O O O O O Hf Hf Hf O O Hf O Hf O O O O Hf Hf O O O Hf O O O Hf O O Hf O O O Hf O O O O O O Hf O Hf O O O Hf O O Hf O O Hf O Tl Tl Tl Tl Tl O O Tl Tl Tl O O", "tags": "111010011010001111101001000000111001010101100100101101010011110010001110222112122122121111221112111212121121212122121122212221212111212212121221111111111111", "positions_angstrom": [[2.886, 5.557, 9.862], [3.682, 1.457, 11.92], [4.904, 0.225, 9.839], [3.048, 6.274, 8.428], [5.724, 6.283, 10.104], [3.704, 4.766, 5.963], [3.866, 1.414, 7.473], [3.632, 0.29, 10.845], [0.504, 9.504, 12.533], [5.513, 8.206, 5.348], [6.416, 4.979, 12.113], [8.765, 9.824, 6.281], [5.03, 0.634, 8.29], [2.208, 0.648, 5.524], [1.551, 8.772, 11.506], [6.114, 10.057, 12.094], [5.692, 7.458, 8.958], [8.933, 9.46, 14.157], [8.433, 1.367, 9.808], [8.962, 6.721, 6.472], [4.37, 6.785, 12.408], [8.94, 5.704, 7.752], [10.147, 10.12, 5.436], [2.846, 6.213, 12.675], [7.987, 1.631, 8.267], [7.657, 6.452, 5.501], [0.04, 3.918, 8.909], [5.44, 9.821, 7.398], [5.764, 9.775, 5.791], [8.961, 4.293, 8.548], [3.056, 9.426, 11.624], [6.972, 8.982, 11.307], [0.4, 1.3, 9.16], [3.611, 1.467, 5.873], [2.461, 5.691, 5.36], [5.788, 6.41, 11.723], [8.666, 0.412, 7.47], [8.72, 1.957, 11.268], [1.766, 6.825, 7.606], [1.191, 10.366, 9.054], [6.324, 6.992, 7.545], [7.761, 4.358, 9.735], [3.331, 4.173, 10.616], [6.371, 1.542, 8.34], [6.106, 6.777, 5.94], [8.594, 9.169, 11.41], [8.414, 3.063, 7.618], [5.112, 5.533, 5.537], [2.579, 0.397, 9.612], [1.471, 6.856, 5.998], [6.524, 8.62, 9.75], [0.884, 9.08, 10.037], [4.819, 0.511, 5.196], [2.964, 4.645, 12.158], [8.879, 8.308, 6.877], [4.937, 3.721, 10.426], [3.632, 4.993, 7.583], [3.628, 3.132, 5.55], [1.778, 7.204, 11.907], [10.116, 2.828, 11.158], [9.388, 9.834, 12.674], [6.805, 7.559, 12.178], [1.202, 9.896, 5.943], [1.726, 8.403, 5.463], [6.57, 3.956, 10.833], [1.096, 9.805, 7.547], [4.09, 7.516, 8.626], [7.354, 10.024, 5.464], [7.318, 2.721, 11.622], [2.183, 3.082, 10.203], [0.629, 2.751, 9.862], [10.402, 6.494, 5.73], [4.132, 9.406, 23.37], [9.388, 9.401, 23.382], [5.278, 0.653, 23.804], [2.957, 9.314, 19.61], [0.941, 1.102, 16.439], [0.352, 2.401, 21.985], [2.539, 6.237, 14.241], [5.604, 5.905, 21.985], [5.274, 4.156, 23.799], [6.84, 7.66, 20.162], [4.128, 5.902, 23.369], [8.134, 2.401, 21.799], [2.83, 2.355, 16.377], [1.469, 0.653, 22.267], [2.085, 5.875, 17.945], [8.144, 9.27, 19.701], [1.567, 9.535, 18.178], [8.121, 6.008, 19.539], [0.355, 9.403, 21.987], [8.13, 5.904, 21.798], [1.56, 4.306, 20.115], [1.462, 4.04, 16.311], [4.327, 0.633, 19.99], [1.464, 7.652, 22.263], [3.0, 5.569, 16.076], [3.381, 2.429, 19.737], [4.246, 7.496, 19.59], [2.838, 0.658, 23.743], [0.639, 0.829, 18.438], [0.031, 7.647, 23.797], [3.027, 5.893, 19.752], [5.274, 7.653, 23.8], [4.189, 4.234, 19.632], [9.603, 5.339, 18.362], [8.092, 0.653, 23.76], [5.552, 7.712, 18.121], [4.129, 2.402, 23.372], [6.954, 0.623, 20.157], [2.877, 5.899, 21.78], [7.059, 1.961, 17.949], [1.466, 4.151, 22.265], [2.883, 9.414, 21.782], [7.416, 4.101, 20.039], [5.609, 9.406, 21.99], [8.165, 2.274, 19.54], [4.481, 6.78, 16.685], [2.835, 4.154, 23.738], [9.386, 2.398, 23.382], [0.349, 5.9, 21.982], [9.35, 0.268, 19.13], [8.089, 7.654, 23.755], [6.72, 4.154, 22.281], [0.031, 4.15, 23.8], [4.302, 1.922, 17.745], [2.882, 2.401, 21.781], [1.961, 2.479, 18.332], [2.835, 7.655, 23.732], [6.908, 9.349, 18.049], [5.624, 0.537, 18.453], [9.328, 7.742, 19.435], [9.384, 5.899, 23.381], [3.351, 1.13, 14.952], [8.088, 4.152, 23.755], [8.138, 9.411, 21.799], [0.694, 4.221, 18.234], [0.036, 0.65, 23.802], [1.816, 7.652, 20.196], [6.724, 0.654, 22.284], [4.347, 9.476, 17.981], [5.608, 2.403, 21.991], [6.719, 7.654, 22.282], [4.016, 3.942, 15.797], [1.727, 2.053, 13.231], [6.5, 4.116, 16.56], [2.078, 9.544, 15.538], [4.948, 9.12, 13.958], [0.06, 7.628, 17.44], [6.948, 6.261, 17.965], [9.915, 2.655, 18.621], [5.429, 1.893, 13.6], [9.062, 1.327, 15.517], [8.106, 7.4, 14.906], [1.76, 0.666, 20.155], [9.095, 0.945, 12.471]]}, "structure_after_r2SCAN": {"cell_angstrom": [10.5, 10.5, 29.0], "elements": "O O O Si O Si O Si O O O Si Si O Si O Si O O Si O O O Si Si O O O Si Si O Si O Si O Si O Si O Si O O Si O Si O O O O Si O O O O O O O O O O Si O Si O Si O O O O O Si O Hf Hf O Hf O O O O O O Hf O Hf Hf O Hf O Hf O O O O O Hf Hf Hf O O Hf O Hf O O O O Hf Hf O O O Hf O O O Hf O O Hf O O O Hf O O O O O O Hf O Hf O O O Hf O O Hf O O Hf O Tl Tl Tl Tl Tl O O Tl Tl Tl O O", "tags": "111010011010001111101001000000111001010101100100101101010011110010001110222112122122121111221112111212121121212122121122212221212111212212121221111111111111", "positions_angstrom": [[2.885, 5.544, 9.851], [3.663, 1.447, 11.881], [4.906, 0.201, 9.827], [3.048, 6.274, 8.428], [5.698, 6.278, 10.109], [3.704, 4.766, 5.963], [3.866, 1.414, 7.473], [3.633, 0.262, 10.831], [0.523, 9.48, 12.49], [5.513, 8.206, 5.348], [6.417, 4.964, 12.1], [8.765, 9.824, 6.281], [5.03, 0.634, 8.29], [2.208, 0.648, 5.524], [1.585, 8.726, 11.497], [6.174, 10.054, 12.074], [5.689, 7.445, 8.962], [8.92, 9.31, 14.066], [8.438, 1.363, 9.798], [8.962, 6.721, 6.472], [4.379, 6.749, 12.46], [8.94, 5.704, 7.752], [10.147, 10.12, 5.436], [2.861, 6.149, 12.694], [7.987, 1.631, 8.267], [7.657, 6.452, 5.501], [0.04, 3.918, 8.909], [5.44, 9.821, 7.398], [5.764, 9.775, 5.791], [8.961, 4.293, 8.548], [3.08, 9.388, 11.591], [6.996, 8.959, 11.281], [0.404, 1.276, 9.177], [3.611, 1.467, 5.873], [2.461, 5.691, 5.36], [5.779, 6.397, 11.729], [8.666, 0.412, 7.47], [8.729, 1.93, 11.266], [1.766, 6.825, 7.606], [1.194, 10.34, 9.065], [6.324, 6.992, 7.545], [7.764, 4.362, 9.731], [3.339, 4.149, 10.589], [6.371, 1.542, 8.34], [6.106, 6.777, 5.94], [8.625, 9.113, 11.332], [8.414, 3.063, 7.618], [5.112, 5.533, 5.537], [2.586, 0.376, 9.594], [1.471, 6.856, 5.998], [6.53, 8.605, 9.728], [0.922, 9.025, 10.018], [4.819, 0.511, 5.196], [2.988, 4.604, 12.127], [8.879, 8.308, 6.877], [4.951, 3.702, 10.396], [3.632, 4.993, 7.583], [3.628, 3.132, 5.55], [1.799, 7.167, 11.941], [10.122, 2.807, 11.158], [9.395, 9.764, 12.615], [6.813, 7.542, 12.152], [1.202, 9.896, 5.943], [1.726, 8.403, 5.463], [6.578, 3.937, 10.827], [1.096, 9.805, 7.547], [4.09, 7.516, 8.626], [7.354, 10.024, 5.464], [7.338, 2.711, 11.616], [2.189, 3.069, 10.158], [0.63, 2.741, 9.858], [10.402, 6.494, 5.73], [4.134, 9.039, 23.313], [9.39, 9.034, 23.325], [5.28, 0.286, 23.747], [2.953, 8.935, 19.559], [0.984, 0.728, 16.374], [0.354, 2.034, 21.928], [2.505, 6.051, 14.247], [5.606, 5.538, 21.928], [5.276, 3.788, 23.742], [6.833, 7.302, 20.086], [4.13, 5.535, 23.312], [8.136, 2.034, 21.742], [2.862, 2.027, 16.329], [1.472, 0.286, 22.21], [2.064, 5.528, 17.884], [8.153, 8.911, 19.647], [1.568, 9.17, 18.123], [8.115, 5.64, 19.488], [0.357, 9.036, 21.93], [8.132, 5.537, 21.741], [1.547, 3.946, 20.051], [1.465, 3.68, 16.24], [4.335, 0.277, 19.946], [1.466, 7.284, 22.206], [2.988, 5.255, 16.032], [3.37, 2.064, 19.685], [4.242, 7.118, 19.531], [2.84, 0.29, 23.685], [0.644, 0.468, 18.383], [0.034, 7.28, 23.74], [3.012, 5.53, 19.697], [5.276, 7.286, 23.743], [4.17, 3.869, 19.55], [9.61, 4.981, 18.321], [8.094, 0.286, 23.703], [5.568, 7.358, 18.087], [4.131, 2.035, 23.315], [6.958, 0.256, 20.096], [2.879, 5.532, 21.723], [7.058, 1.597, 17.895], [1.468, 3.784, 22.208], [2.885, 9.047, 21.725], [7.427, 3.733, 19.976], [5.612, 9.039, 21.933], [8.167, 1.905, 19.479], [4.478, 6.407, 16.663], [2.837, 3.787, 23.681], [9.388, 2.031, 23.324], [0.351, 5.533, 21.924], [9.36, -0.095, 19.075], [8.091, 7.286, 23.698], [6.722, 3.786, 22.224], [0.033, 3.783, 23.742], [4.3, 1.553, 17.689], [2.884, 2.034, 21.724], [1.958, 2.124, 18.268], [2.837, 7.288, 23.675], [6.918, 8.994, 17.987], [5.624, 0.174, 18.411], [9.332, 7.377, 19.406], [9.386, 5.532, 23.324], [3.406, 0.842, 14.87], [8.09, 3.785, 23.698], [8.14, 9.044, 21.742], [0.69, 3.856, 18.17], [0.038, 0.283, 23.745], [1.811, 7.289, 20.133], [6.726, 0.287, 22.227], [4.343, 9.112, 17.932], [5.61, 2.036, 21.934], [6.721, 7.287, 22.225], [4.01, 3.633, 15.721], [1.686, 1.842, 13.256], [6.533, 3.822, 16.53], [2.2, 9.179, 15.592], [5.198, 9.167, 14.093], [0.019, 7.261, 17.403], [6.951, 5.885, 17.902], [9.909, 2.289, 18.54], [5.376, 1.93, 13.556], [9.095, 1.056, 15.542], [8.383, 7.091, 14.659], [1.754, 0.312, 20.091], [9.096, 0.878, 12.436]]}, "run_times": ["melt and quench of 2 cells with the learned potential PET-MAD, 64 runs (156 atoms): 1,839 to 5,260 s each on 4 vCPUs (AMD EPYC, Intel Xeon).", "r²SCAN relaxation, 122 runs (156 atoms): 89 to 1,435 s each on 16 vCPUs (AMD EPYC, Intel Xeon).", "HSE06 single point, 4 runs (156 atoms): 441 to 870 s each on 16 vCPUs (AMD EPYC, Intel Xeon)."]}